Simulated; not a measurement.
{"formula": "InN", "space_group": "P6_3mc", "property": "point defect", "of": {"defect": "V on In's site"}, "method": {"name": "HSE06 supercell at one k-point, with the atoms relaxed from where r²SCAN left them after a search in PBEsol, and corrected for its size, with r²SCAN's changes of energy in a larger supercell of 140 atoms", "program": "VASP 6.6.1, with our DFT code for the band gap and the permittivities, and pydefect 0.10.1 for the correction", "known_error": "Twelve levels of V to Ni in five semiconductors, none an oxide or halide, lay 0.2 eV too near the valence band on average and up to 0.75; those tests had no larger supercell, no relaxation in the hybrid and no host whose gap r²SCAN closes."}, "notes": ["A shallow level's depth isn't the hybrid's own, since the model takes its mass and permittivity from the study in r²SCAN."], "caution": "Some of these results are doubtful; see the notes after them.", "values": {"host_band_gap_eV": 0.67, "stable_charges": [2, 1, 0], "further_charges_may_be_stable": true, "transition_levels": [{"charges": "+2/+1", "above_valence_band_eV": 0.66, "below_conduction_band_eV": 0.02, "kind": "shallow donor"}, {"charges": "+1/0", "above_valence_band_eV": 0.67, "below_conduction_band_eV": 0.0, "kind": "shallow donor"}]}, "structure": {"cell": {"a": 3.548, "c": 5.722}, "sites": [["In", "2b", "1/3", "2/3", 0], ["N", "2b", "1/3", "2/3", 0.3794]], "relaxed_in": "r²SCAN", "starting_structure": "a measured one from the Crystallography Open Database"}, "ground_state": {"method": "r²SCAN", "program": "our DFT code", "energy_above_hull_meV_per_atom": 0, "magnetic_order": "none"}, "notes_on_the_results": {"notes": ["Charges from +2 to 0 were calculated, in a supercell of 72 atoms whose images lie 10.6 Å apart. There, at one mean-value k-point, away from Γ, VASP relaxed twelve defect structures with PBEsol, and then, with r²SCAN, the best at each charge that the defect held. A relaxation stops, often at its first step in the second functional, once it is predicted to gain under 4 meV more in the first or 8 meV in the second, and that gain is counted. One that runs out of steps may have up to 50 meV left. The size correction (after Kumagai and Oba) uses a static permittivity of 13.3 to 15.8 by axis, from our DFT code's perturbation theory with r²SCAN. That functional gives this crystal a direct gap of only 0.07 eV, so the permittivity is a rough one, from a coarse k-mesh that avoids the points of high symmetry.", "VASP then relaxed the perfect cell and two of the defect's structures in HSE06, on the same lattice. The perfect cell's atoms moved by up to 0.01 Å, which gained 0.00 eV, and the defect's structures were given the same moves beforehand. The valence-band top is the perfect cell's highest level, moved by r²SCAN's step from its k-point to the true top, and the gap of 0.7 eV is HSE06's by our DFT code.", "With r²SCAN, VASP also relaxed the states that are stable or nearly so in a larger supercell, of 140 atoms whose images lie 13.6 Å apart, and corrected them likewise. That changed their energies by −0.06 eV at +2. HSE06 wasn't run in that cell, and its energies at those charges are given the same changes.", "As the Fermi level rises through the gap, the defect's charge goes from +2 to +1, then 0. (+2/+1) is shallow: no deeper state of its electron was found, and a hydrogen-like model with a calculated band mass of 0.062 free-electron masses binds it by roughly 0.017 eV. (+1/0) is shallow: no deeper state of its electron was found, and a hydrogen-like model with a calculated band mass of 0.062 free-electron masses binds it by under 0.01 eV. No negative state was found to be stable in the gap.", "Counting from the valence-band top, the study from r²SCAN's energies, in the same gap, has (+2/+1) shallow, about 0.017 eV from the conduction-band bottom by a hydrogen-like model; (+1/0) shallow, under 0.01 eV from the conduction-band bottom by a hydrogen-like model.", "At a charge of +2, it has 4 N at 1.83 to 1.87 Å, where In had 4 N at 2.16 Å.", "In HSE06 some of the charge is in a band at a charge of +1, so that state is left out.", "The defect's own relaxation in HSE06 gained 0.01 eV at +2.", "Where V has a partly filled d or f shell, its levels are less sure, since its starting structures and spins are r²SCAN's, and a hybrid too can misplace such a shell. No run was made at a negative charge, since the search stops where PBEsol shows no level of the defect's own for more electrons, so such a state isn't ruled out.", "These further numbers aren't settled. A state at a charge of +1 isn't counted, since some of the charge is in a band. If it is counted, then by HSE06's own states, at +2 and +1, (+2/+1) lies 0.84 eV inside the conduction band. The energy of so spread an electron depends on the cell. At its one k-point, the perfect crystal's lowest empty level lies 1.37 eV above the conduction-band bottom, and the electron gains up to 0.12 eV by exchange with itself.", "With so narrow a gap in r²SCAN the bands are far from parabolic, so the band mass is rough, and so is a shallow level's depth. Only the nearest neighbours are listed, so longer bonds may be left out.", "The remaining notes are on the crystal's structure and ground state.", "In r²SCAN, a gap as narrow as this crystal's is often half the real one, or less."]}, "run_times": {"this_property": ["Our DFT code, r²SCAN single point, 2 runs (4 atoms): 3 s (196 k-points) and 9 s (4,332 k-points) on 4 vCPUs (AMD EPYC).", "Our DFT code, HSE06 single point with band energies, 2 runs (4 atoms, 320 k-points): 15 s (bands at 1 k-point) and 22 s (bands at 3 k-points) on 16 vCPUs (AMD EPYC).", "Our DFT code, r²SCAN single point with band energies (4 atoms, 320 k-points, bands at 4 k-points): 4 s on 4 vCPUs (AMD EPYC).", "Our DFT code, r²SCAN DFPT permittivity and Born charges with their ground state (4 atoms, 144 k-points): 38 s on 4 vCPUs (AMD EPYC).", "Our DFT code, r²SCAN DFPT Γ-point phonons with their ground state (4 atoms, 144 k-points): 2.7 min on 4 vCPUs (AMD EPYC).", "pydefect, finite-size charge corrections, 10 runs: 2 to 3 s each on 4 vCPUs, summing to 23 s.", "Its runs, timed or not, include those on the perfect crystal, and the semilocal search for the defect's structures."]}}